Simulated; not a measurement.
{"formula": "Ca2Sn", "space_group": "Pnma", "property": "large polarons", "method": {"name": "r²SCAN, by Fröhlich's model and Feynman's solution of it, from the band masses, the Born charges and the vibrations at Γ", "program": "dft", "known_error": "In our tests on six simple semiconductors and halides, the electrons' coupling lay within 20% of the value that follows from measurements in five (listed by Devreese, arXiv:cond-mat/0004497) and was half of it in CuCl (whose measured phonon we took from memory), and holes, edges of d or f bands and compounds of Pb, Bi or Po weren't tested."}, "notes": ["Spin–orbit coupling is left out. Where the edge is made of the p, d or f levels of Sn, it can change a mass severalfold, and the other values change with the mass.", "Masses are in electron masses, at the polar phonons' energy from each band edge, and α is the Fröhlich coupling. The model leaves out short-range forces, which can trap a carrier whatever its α.", "Here k is in the reciprocal vectors of the cell that is given.", "The remaining notes are on the crystal's structure and ground state.", "The ground state's two gaps alone don't show whether spin–orbit coupling has inverted the bands."], "caution": "Some of these results are doubtful; see the notes after them.", "structure": {"cell": {"a": 7.926, "b": 5.067, "c": 9.532}, "sites": [["Ca", "4c", 0.0216, 0.25, 0.1839], ["Ca", "4c", 0.1574, 0.25, 0.5715], ["Sn", "4c", 0.2508, 0.25, 0.8921]], "relaxed_in": "r²SCAN", "starting_structure": "a calculated one from the Materials Project"}, "values": {"electron_frohlich_coupling": 0.436, "electron_polaron_binding_meV": 8.7, "electron_polaron_mass_m_e": 0.28, "hole_frohlich_coupling": 0.526, "hole_polaron_binding_meV": 11, "hole_polaron_mass_m_e": 0.38, "mean_longitudinal_polar_phonon_meV": 20}, "ground_state": {"method": "r²SCAN", "program": "dft", "energy_above_hull_meV_per_atom": 0, "magnetic_order": "none"}, "notes_on_the_results": {"notes": ["ε∞ is 14.19 and ε₀ is 24.3, and 1/ε∞ − 1/ε₀, as a mean over directions, is 0.0294. The longitudinal polar modes that screen most lie between 19 and 25 meV.", "Electrons, at Γ: the conductivity mass is 0.25, and α uses ⟨√m⟩² = 0.32. Summed over the polar modes, α is 0.44, and with a mean phonon of 20 meV the length √(ħ/2mω) is 24.5 Å. The polaron is bound by 8.7 meV, and its mass is 0.28. With the band's anisotropy, the coupling is taken to add to the polaron's mass as α = 0.57 would in a round band. By direction and band, the masses run from about 0.11 to 0.74 or more, so one mass stands for them only roughly. Another valley at the zone-boundary point k = (0, 0.5, 0.5), 0.08 eV further from the gap, is left out.", "Holes, at Γ: the conductivity mass is 0.33, and α uses ⟨√m⟩² = 0.47. Summed over the polar modes, α is 0.53, and with a mean phonon of 20 meV the length √(ħ/2mω) is 20.1 Å. The polaron is bound by 10.7 meV, and its mass is 0.38. With the band's anisotropy, the coupling is taken to add to the polaron's mass as α = 0.75 would in a round band. By direction and band, the masses run from about 0.13 to 1.4 or more, so one mass stands for them only roughly.", "With so narrow a calculated gap, ε∞ and a light band's mass can be far off, and the polarons' values with them.", "Spin–orbit coupling may invert the bands, and these values, which leave it out, could then be far off.", "The remaining notes are on the crystal's structure and ground state.", "In r²SCAN, a gap as narrow as this crystal's is often half the real one, or less."]}, "run_times": {"this_property": ["r²SCAN DFPT Γ-point phonons, permittivity and Born charges with their ground state (12 atoms, 108 k-points, 108-point k-mesh for the density and further k-points of its own for the field's response): 2.1 min on 16 vCPUs (AMD EPYC).", "r²SCAN single point with band energies (12 atoms, 60 k-points, bands at 56 k-points): 11 s on 16 vCPUs (AMD EPYC).", "r²SCAN single point with band energies, 3 runs (12 atoms, 60 k-points, bands at 18 k-points): 13 to 17 s each on 4 vCPUs (AMD EPYC), summing to 45 s.", "Together these used 39 vCPU-minutes."]}}